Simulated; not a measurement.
{"formula": "CsBaPaS4", "space_group": "I4mm", "property": "Bader charges", "method": {"name": "r²SCAN+rVV10, with Bader's analysis of the density", "program": "our DFT code", "known_error": "In our tests on over 100 crystals, our DFT code's and VASP's mean charges of an element differed by 0.01 e in the median, and by about 0.3 e at most, in perchlorates, where our DFT code's match a calculation with all the electrons."}, "notes": ["A Bader charge is not an oxidation state: in a salt it's usually smaller, and in an alloy it also counts how the atoms share the space.", "Our own script averages the atoms' charges, and gives any maximum of the density on a bond between two like atoms of a non-metal or metalloid to those atoms.", "The values leave out spin–orbit coupling.", "The remaining notes are on the crystal's structure and ground state.", "Few compounds of Pa have been made, so a missing competing phase is likelier than usual.", "The gap in r²SCAN+rVV10 is typically 20 to 30% too narrow, by our tests.", "With spin–orbit coupling a gap in r²SCAN+rVV10 is usually too narrow, so it needn't be nearer the real one than the gap without."], "structure": {"cell": {"a": 5.251, "c": 16.249}, "sites": [["Cs", "2a", 0, 0, 0], ["Ba", "2a", 0, 0, 0.2854], ["Pa", "2a", 0, 0, 0.6406], ["S", "2a", 0, 0, 0.4828], ["S", "2a", 0, 0, 0.7995], ["S", "4b", 0, 0.5, 0.1535]], "relaxed_in": "r²SCAN+rVV10", "starting_structure": "a calculated one from the Alexandria database"}, "values": {"mean_charges_e": {"Cs": 0.8, "Ba": 1.57, "Pa": 2.32, "S": -1.17}, "mean_basin_volumes_Å3": {"Cs": 36.6, "Ba": 30.9, "Pa": 18.2, "S": 34.2}}, "ground_state": {"method": "r²SCAN+rVV10", "program": "our DFT code", "energy_above_hull_meV_per_atom": 32, "magnetic_order": "none"}, "run_times": {"this_property": ["Our DFT code, r²SCAN+rVV10 single point with Bader charges (7 atoms, 200 k-points): 44 s on 4 vCPUs (Intel Xeon)."]}}